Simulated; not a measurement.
{"formula": "CrVTe4", "space_group": "C2/m", "property": "Bader charges", "method": {"name": "r²SCAN+rVV10, with Bader's analysis of the density", "program": "our DFT code", "known_error": "In our tests on over 100 crystals, our DFT code's and VASP's mean charges of an element differed by 0.01 e in the median, and by about 0.3 e at most, in perchlorates, where our DFT code's match a calculation with all the electrons."}, "notes": ["A Bader charge is not an oxidation state: in a salt it's usually smaller, and in an alloy it also counts how the atoms share the space.", "Our own script averages the atoms' charges, and gives any maximum of the density on a bond between two like atoms of a non-metal or metalloid to those atoms.", "Electrons between the atoms, as in an electride, count as an atom's unless the density has a maximum there.", "The values leave out spin–orbit coupling.", "The remaining notes are on the crystal's structure and ground state.", "r²SCAN+rVV10 can give a metal moments that are too large, or that the real one lacks, and can choose the wrong order."], "values": {"mean_charges_e": {"Cr": 0.93, "V": 1.14, "Te": -0.52}, "mean_basin_volumes_Å3": {"Cr": 11.9, "V": 11.5, "Te": 33.0}}, "structure": {"cell": {"a": 14.235, "b": 3.72, "c": 6.675, "beta": 118.46}, "sites": [["Cr", "2a", 0, 0, 0], ["V", "2d", 0, 0.5, 0.5], ["Te", "4i", 0.1275, 0, 0.4582], ["Te", "4i", 0.3729, 0, 0.0402]], "relaxed_in": "r²SCAN+rVV10", "starting_structure": "a calculated one from the Alexandria database"}, "ground_state": {"method": "r²SCAN+rVV10", "program": "our DFT code", "energy_above_hull_meV_per_atom": 64, "magnetic_order": "ferromagnetic"}, "run_times": {"this_property": ["Our DFT code, r²SCAN+rVV10 single point with Bader charges (6 atoms, 640 k-points, spin-polarised): 39 s on 16 vCPUs (AMD EPYC)."]}}